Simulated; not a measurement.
{"formula": "W3Ni2Ir2", "space_group": "Cmmm", "property": "Mössbauer parameters", "of": {"nucleus": "193Ir"}, "method": {"name": "r²SCAN", "program": "dft", "known_error": "These runs use's own PAW data, which differ from the ground state's."}, "notes": ["Spin–orbit coupling is left out, which can move the gradients at and beside W and Ir. In our tests it moved some heavy elements' by next to nothing, and Bi's in Bi₂Se₃ by over half.", "Where the asymmetry is near 1, the signs and Vzz's axis say little."], "values": {"sites": {"Ir": {"isomer_shift_mm_per_s": 0.87, "quadrupole_splitting_mm_per_s": -0.64, "Vzz_1e21_V_per_m2": -3.64, "asymmetry": 0.96, "Vzz_axis": "along c (towards a neighbouring Ir)"}}}, "structure": {"cell": {"a": 3.937, "b": 18.024, "c": 2.704}, "sites": [["W", "2a", 0, 0, 0], ["W", "4i", 0, 0.1558, 0], ["Ni", "4j", 0, 0.2839, 0.5], ["Ir", "4j", 0, 0.4238, 0.5]], "relaxed_in": "r²SCAN", "starting_structure": "a calculated one from the Alexandria database"}, "ground_state": {"method": "r²SCAN", "program": "dft", "energy_above_hull_meV_per_atom": 68, "magnetic_order": "none"}, "notes_on_the_results": {"notes": ["The parameters are for atoms at rest. Velocities are for the γ ray of 73 keV. The splitting has the sign of eQVzz, for the ground level's tabulated quadrupole moment Q of +751 mb (Stone, IAEA, INDC(NDS)-0833, 2021).", "By Löwdin's projections in the DFT code, Ir's d orbitals hold 7.89 electrons, and dxy + dx²−y² − (dxz + dyz)/2 − dz² is −0.03, with z along the axis of Vzz. These counts move charge from anions to cations, so they compare only between sites with like neighbours, and to about 0.03 electron. A positive imbalance makes Vzz more positive, but uneven p orbitals, which aren't counted, often outweigh it.", "The isomer shift is against Ir metal, from the density at the nucleus by a straight line that is fitted to the measured shifts of 7 sites. So few sites make the known error itself unsure, and five of them are complex ions, which we calculated in salts of our own choice."]}, "run_times": {"this_property": ["r²SCAN single point with electric field gradients (7 atoms, 3,960 k-points): 2.2 min on 4 vCPUs (Intel Xeon).", "r²SCAN single point with electric field gradients on a coarser k-mesh as a check (7 atoms, 2,052 k-points): 58 s on 4 vCPUs (Intel Xeon).", "r²SCAN single point (7 atoms, 864 k-points): 29 s on 4 vCPUs (AMD EPYC).", "Together these used 15 vCPU-minutes."]}}